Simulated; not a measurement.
{"subject": "Diffusion of one Mo adatom on Co(0001) with Au in a quarter of its top layer", "series": ["Adatoms on Co(0001) with Au in a quarter of its top layer, in which the adatom changes", "Mo adatoms on Co(0001), with a solute in a quarter of its top layer, in which the solute changes"], "substrate": "The cell has Au₄Co₆₀ and one adatom, in 10.06 × 10.06 Å at 60°, and is 22.0 Å high. It was cut from the hcp crystal (a = 2.516 Å in RPBE, and r²SCAN+rVV10's c/a of 1.626), with close-packed rows along x, and its lowest 32 atoms are held. The added element's arrangement is a chosen model, p(2×2), and wasn't compared with others, such as mixed, clustered or misfitted ones. In RPBE the slab's moments of over 0.3 μB are all parallel. The clean slab was relaxed in each semilocal method, also from one random shake, which found nothing lower by over 0.02 eV. No other reconstruction was tried, whatever the real face does.", "method": {"RPBE": "Plane-wave PAW in the DFT code, with a cutoff of 420 eV (the middle of a smooth one), 3 × 3 k-points centred on Γ, Gaussian smearing of 0.15 eV extrapolated to zero, and a dipole correction. Spin is collinear, with a free moment. Each site and saddle is converged to 0.03 eV/Å on DFT's own forces, and each saddle's DFT curvature along its path is negative or nearly zero, unless a doubt says otherwise. Forces had an SCF tolerance of 1e-6 eV an atom, which is looser than the default. Each energy had the default, and the program's search for lower electronic states. In a magnetic slab that search keeps the order of the slab's moments.", "r²SCAN+rVV10": "Converged in the same way at its own lattice constant (-2.1%), with a cutoff of 510 eV. Its points began at RPBE's, and it had no search of its own for other sites or paths.", "search": "The learned potential PET-OMat-S v1.0.0, corrected to this case's 26 RPBE points, proposed the structures. From 10 unlike places it found 2 sites and traced 1 path between sites, and 5 exchanges with one surface atom, of which DFT followed the lowest if it came within about 0.6 eV of the hops. Every energy here is DFT's, but which sites a saddle joins, and the stability of each point in other directions, rest on that corrected potential.", "left_out": "The energies have no zero-point or thermal part, and no spin–orbit coupling. The cell is neutral, and the surface has no defects but those named."}, "known_errors": ["No measurement on a strained, capped, alloyed or partly covered metal was compared. Against 87 measured barriers on flat faces, mostly of metals, r²SCAN+rVV10's median error is 26% (0.08 eV), more often too high than too low, which misses our mark of 20%. Between cases that share an adatom or a substrate and differ by over 0.1 eV, it has the right order in 169 of 186 pairs, with a mean error of 47% of the mean difference. The measurements have errors too, and those of different laboratories sometimes differ severalfold. On the 67 that all three have, the median errors are 25% in r²SCAN+rVV10, 26% in PBEsol and 19% in RPBE.", "Against 26 measured adsorption energies of metal atoms, nearly all on metals, r²SCAN+rVV10's median error is 26% (0.53 eV; always guessing the measured median gives 15%), and it binds too strongly in 21. That misses our mark of 10%.", "A harder search from other starts, begun on another potential, was made for 24 random cases of this sort. It changed none of 31 barriers by over 0.03 eV, and 2 more had a value in only one of the searches. Rearranged structures are only met by chance, and it met one over 0.1 eV below the usual search's lowest in 1 of those cases. In one its lowest site was 1.6 eV (20%) higher.", "In 15 random cases on flat metals, two more layers with a finer k-mesh and more vacuum changed barriers by a mean of 0.01 eV (2% of their mean size) and at most 0.03 eV, and adsorption energies by a mean of 0.04 eV (1% or less of their mean size) and at most 0.14 eV. In 1 case the larger cell gave no barrier. In one more the two cells' lowest sites were unlike structures, 2.8 eV apart.", "In 11 random cases on flat metals, a wider cell changed barriers by a mean of 0.01 eV (3% of their mean size) and at most 0.07 eV, and adsorption energies by a mean of 0.04 eV (1% of their mean size) and at most 0.11 eV. In one more the two cells' lowest sites were unlike structures, 1.1 eV apart."], "meanings": "An adsorption energy is from the clean slab and the free atom, and is negative where the atom binds. A barrier for hopping is the highest saddle on the lowest route that was found from the adatom's lowest site to a copy of it, less that site's energy. A structure counts as rearranged, and not as a site, if an atom of the slab has left its place, or if the adatom lies over 2 Å below where it would touch the slab from above (by covalent radii). In an exchange the adatom takes a surface atom's place, and that atom becomes the adatom. Its barrier also counts from the lowest site.", "energies_eV": {"barrier for hopping, in the easiest direction": {"RPBE": 0.934, "r²SCAN+rVV10": 0.609}, "barrier for exchange with a surface atom": {"RPBE": 1.105, "r²SCAN+rVV10": 1.25}, "adsorption energy": {"RPBE": -3.625, "r²SCAN+rVV10": -3.717}, "energy after an exchange, from the adatom's lowest site": {"RPBE": -1.28}}, "rates_per_second": {"about": "At 25, 100, 250 and 400 °C, for crossing one copy of that saddle from the site that its barrier counts from, by transition-state theory with no tunnelling or recrossing. Every method takes RPBE's prefactors, which treat the adatom alone, on a held slab, as a quantum harmonic oscillator. The prefactors haven't been checked against measurements, and an error of 0.1 eV in a barrier changes a rate 49-fold at 25 °C and 5.6-fold at 400 °C.", "hopping, in the easiest direction": {"prefactor": "5.6e12, 5.6e12, 5.5e12, 5.5e12 (from vibrations of 3.2, 3.2 and 5.8 THz at the site, and 2.8 and 3.9 THz across the saddle)", "RPBE": "9.2e-4, 1.4e0, 5.5e3, 5.6e5", "r²SCAN+rVV10": "2.9e2, 3.3e4, 7.5e6, 1.5e8"}, "exchange with a surface atom": {"prefactor": "5.6e12, 5.6e12, 5.5e12, 5.5e12 (assumed to be that for hopping in the easiest direction, so these rates may be tenfold off or more)", "RPBE": "1.2e-6, 6.6e-3, 1.2e2, 2.9e4", "r²SCAN+rVV10": "4.2e-9, 7.3e-5, 5.0e0, 2.4e3"}}, "routes_in_RPBE": {"barrier for hopping, in the easiest direction": "Routes of this height span the whole plane. On the corrected potential one of them has 2 moves, of 2.9 and 2.9 Å, and advances by (-5.0, 0.0) Å.", "barrier for exchange with a surface atom": "On the corrected potential the Au atom that is pushed out ends 4.7 Å from where the adatom was."}, "sites_and_saddles_in_RPBE": {"lowest site": {"place": "an hcp hollow (above an atom of the second layer)", "nearest_neighbours_A": "3 Co at 2.28", "height_over_the_clean_slab's_outermost_atom_A": 1.16, "most_displaced_atom_of_the_slab": "Au, by 0.21 Å", "adatom's_Bader_charge_e": 0.52, "adatom's_Hirshfeld_moment_muB_along_the_top_layer's": -1.03, "change_in_the_work_function_eV": -0.73, "atoms_around_the_adatom_A": "Mo 0.00 0.00 0.00; Co 1.32 -0.76 -1.69; Co -1.32 -0.76 -1.69; Co 0.00 1.53 -1.69; Au 0.00 -2.88 -0.95; Au 2.50 1.44 -0.95; Au -2.50 1.44 -0.95; Co 0.00 0.00 -3.67; Co 2.49 -2.91 -1.68; Co 3.77 -0.70 -1.68; Co -2.49 -2.91 -1.68; Co 1.27 3.61 -1.68; Co -3.77 -0.70 -1.68; Co -1.27 3.61 -1.68"}, "saddle of the hop": {"energy_over_the_lowest_site_eV": 0.934, "place": "the site atop an atom", "nearest_neighbours_A": "1 Co at 2.22", "height_over_the_clean_slab's_outermost_atom_A": 1.48, "most_displaced_atom_of_the_slab": "Co, by 0.22 Å", "adatom's_Bader_charge_e": 0.56, "adatom's_Hirshfeld_moment_muB_along_the_top_layer's": -2.99, "change_in_the_work_function_eV": -0.81, "adatom's_rough_share_of_the_motion_along_the_path": 0.94, "atoms_around_the_adatom_A": "Mo 0.00 0.00 0.00; Co 0.01 0.00 -2.22; Au 1.25 2.19 -1.30; Au -1.27 -2.18 -1.30; Co 2.50 0.02 -1.96; Co 1.23 -2.17 -1.96; Co -2.51 -0.01 -1.95; Co -1.25 2.17 -1.95"}, "saddle of the exchange": {"energy_over_the_lowest_site_eV": 1.105, "nearest_neighbours_A": "2 Co at 2.16, 1 Au at 2.60", "height_over_the_clean_slab's_outermost_atom_A": 1.05, "most_displaced_atom_of_the_slab": "Au, by 1.69 Å, with its neighbours 2 Co at 2.60, 1 Mo at 2.60 Å", "adatom's_Bader_charge_e": 0.63, "adatom's_Hirshfeld_moment_muB_along_the_top_layer's": -1.36, "change_in_the_work_function_eV": -0.57, "adatom's_rough_share_of_the_motion_along_the_path": 0.5, "atoms_around_the_adatom_A": "Mo 0.00 0.00 0.00; Co 1.16 -0.87 -1.61; Co -0.17 1.44 -1.61; Au -2.24 -1.29 0.35; Co 2.36 1.36 -1.53; Co -0.23 -2.86 -1.50; Co -2.59 1.23 -1.50; Co -0.19 -0.11 -3.52; Au 3.64 -0.82 -0.96; Au 1.11 3.56 -0.96; Co 2.36 -2.98 -1.58; Co -1.41 3.53 -1.58"}, "end of the exchange": {"energy_over_the_lowest_site_eV": -1.28, "nearest_neighbours_A": "2 Co at 2.51, 2 Co at 2.52, 3 Co at 2.53, 1 Co at 2.54, 1 Co at 2.56, 1 Au at 2.75", "height_over_the_clean_slab's_outermost_atom_A": -0.41, "most_displaced_atom_of_the_slab": "Au, by 2.45 Å, with its neighbours 2 Co at 2.62, 1 Mo at 2.75 Å", "place": "in the place of the atom that it pushed out", "adatom's_Bader_charge_e": 0.58, "adatom's_Hirshfeld_moment_muB_along_the_top_layer's": -0.8, "change_in_the_work_function_eV": -0.3, "atoms_around_the_adatom_A": "Mo 0.00 0.00 0.00; Co 2.50 0.00 -0.11; Co 1.25 2.17 -0.11; Co 1.27 -2.18 -0.11; Co -1.25 2.19 -0.11; Co 0.00 -1.46 -2.07; Co -1.26 0.73 -2.07; Co -1.26 -2.20 -0.12; Co -2.53 0.01 -0.12; Co 1.27 0.74 -2.10; Au -1.51 -0.87 2.13; Co 2.50 -1.45 -2.08; Co 0.00 2.89 -2.08; Co -2.51 -1.45 -2.08; Co 0.00 0.00 -4.13"}, "other site 1": {"energy_over_the_lowest_site_eV": 0.217, "place": "an fcc hollow (above no atom of the second layer)", "nearest_neighbours_A": "3 Co at 2.30", "height_over_the_clean_slab's_outermost_atom_A": 1.23, "most_displaced_atom_of_the_slab": "Au, by 0.20 Å", "adatom's_Bader_charge_e": 0.51, "adatom's_Hirshfeld_moment_muB_along_the_top_layer's": -1.0, "change_in_the_work_function_eV": -0.75, "atoms_around_the_adatom_A": "Mo 0.00 0.00 0.00; Co -1.31 0.76 -1.73; Co 0.00 -1.51 -1.73; Co 1.31 0.76 -1.73; Au 0.00 2.89 -1.04; Au 2.50 -1.44 -1.03; Au -2.50 -1.44 -1.04; Co 0.00 1.47 -3.73; Co -1.27 -0.73 -3.73; Co 1.27 -0.73 -3.73"}}, "clean_surface": {"work_function_eV": {"RPBE": 4.99, "r²SCAN+rVV10": 5.3}, "top_layer's_d_band_centre_from_the_Fermi_level_eV": {"RPBE": {"Au": -3.99, "Co": -1.41}}, "largest_Hirshfeld_moment_of_an_atom_muB": {"RPBE": 1.79, "r²SCAN+rVV10": 1.9}}, "free_atom": {"moment_muB": {"RPBE": 6.0, "r²SCAN+rVV10": 6.0}}, "run_times": ["r²SCAN+rVV10 relaxation of a bulk metal in the DFT code (2 atoms): 14 s on 8 vCPUs (AMD EPYC).", "r²SCAN+rVV10 relaxation of a clean slab (64 atoms): 368 s on 16 vCPUs (AMD EPYC).", "RPBE relaxation of a bulk metal in the DFT code (2 atoms): 13 s on 8 vCPUs (AMD EPYC).", "RPBE relaxation of a clean slab, 2 runs (64 atoms): 35 to 244 s each on 16 vCPUs (AMD EPYC).", "search for sites and paths on the learned potential PET-OMat-S v1.0.0 (65 atoms): 152 s on 8 vCPUs (Intel Xeon).", "RPBE single points that steer the search in the DFT code, 8 runs (65 atoms): 109 to 688 s each on 16 vCPUs (AMD EPYC, AMD EPYC 9755, Intel Xeon, Intel Xeon 6975P-C).", "search for sites and paths on the learned potential PET-OMat-S v1.0.0, corrected to the DFT points so far, 3 runs (65 atoms): 233 to 285 s each on 8 vCPUs (AMD EPYC).", "RPBE points that settle a minimum, and its search for lower states, in the DFT code, 3 runs (65 atoms): 283 to 585 s each on 16 vCPUs (AMD EPYC 9755, Intel Xeon).", "RPBE points that settle a saddle, and its search for lower states, in the DFT code, 2 runs (65 atoms): 293 to 652 s each on 16 vCPUs (AMD EPYC 9R45, Intel Xeon).", "RPBE single point of a clean slab, with the search for lower states, in the DFT code (64 atoms): 394 s on 16 vCPUs (AMD EPYC 9755).", "RPBE states of a free atom in the DFT code (1 atoms): 9 s on 8 vCPUs (AMD EPYC).", "RPBE single points for the adatom's vibrations in the DFT code, 2 runs (65 atoms): 345 to 590 s each on 16 vCPUs (Intel Xeon).", "r²SCAN+rVV10 single point of a clean slab, with the search for lower states, in the DFT code (64 atoms): 693 s on 16 vCPUs (Intel Xeon).", "r²SCAN+rVV10 states of a free atom in the DFT code (1 atoms): 32 s on 8 vCPUs (AMD EPYC).", "r²SCAN+rVV10 points that settle a minimum, and its search for lower states, in the DFT code, 2 runs (65 atoms): 703 to 1,072 s each on 16 vCPUs (AMD EPYC, Intel Xeon).", "r²SCAN+rVV10 points that settle a saddle, and its search for lower states, in the DFT code, 2 runs (65 atoms): 714 to 881 s each on 16 vCPUs (AMD EPYC, AMD EPYC 9R45)."]}